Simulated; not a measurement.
{"formula": "Cu2ScCrO4", "space_group": "P-3m1", "property": "magnetic ordering temperature, exchange couplings and magnons", "method": {"name": "r²SCAN+U (U = 1 eV on Cr) fit to collinear orders' energies, with a classical Monte Carlo", "program": "The DFT code and UppASD 6.0.2", "known_error": "On oxides and fluorides with a U it was mostly too low, and came within a quarter of the measured ordering temperature for 7 of 9 in our first test but only 1 of 11 in a second, where it gave 0.1 to 2 times the measured one, and it was far too high for a ferromagnetic iodide."}, "notes": ["These values belong to the calculated collinear order, which may well not be the real one, and another order would have others.", "The couplings are from the energies of collinear orders, with the relaxed crystal held. 14 runs were made, in cells of up to 32 atoms. The k-meshes have 24 to 64 points.", "The Curie–Weiss temperature is much rougher than an ordering temperature, and can have the wrong sign where couplings compete.", "A coupling's neighbours are the number of such pairs that an atom of its first site has, on average.", "With the same couplings, quantum spins S would have mean-field and Curie–Weiss temperatures (S + 1)/S times as large as these classical ones.", "With a U the couplings and magnons may still be too strong. Classical spins order too low, which can hide that in the temperature.", "The remaining notes are on the crystal's structure and ground state.", "r²SCAN binds monovalent Cu in oxides too weakly against divalent Cu and the metal, by about 0.1 eV for each Cu atom in our test against measurement. So it makes Cu₂O unstable against CuO and Cu, though the real one is stable.", "In our tests on oxides, the gap in r²SCAN with a U missed measured ones by 0.5 eV on average, and was about as often too wide as too narrow.", "r²SCAN+U can choose the wrong magnetic order, or give one to a crystal that really has none."], "caution": "Some of these results are doubtful; see the notes after them.", "values": {"curie_temperature_K": 41, "mean_field_temperature_K": 92, "curie_weiss_temperature_K": 92, "model_keeps_the_order": true, "magnon_bandwidth_meV": 24, "mean_spins_with_what_they_induce_μB": {"Cr": 3.0}, "chief_couplings": [{"pair": "Cr–Cr", "distance_Å": 3.11, "neighbours": 6, "J_meV": 4.17}, {"pair": "Cr–Cr", "distance_Å": 5.38, "neighbours": 6, "J_meV": 0.05}, {"pair": "Cr–Cr", "distance_Å": 6.21, "neighbours": 6, "J_meV": -0.24}]}, "structure": {"cell": {"a": 3.106, "c": 11.336}, "sites": [["Cu", "2d", "1/3", "2/3", 0.255], ["Sc", "1a", 0, 0, 0], ["Cr", "1b", 0, 0, 0.5], ["O", "2d", "1/3", "2/3", 0.0938], ["O", "2d", "1/3", "2/3", 0.4162]], "relaxed_in": "r²SCAN+U (U = 1 eV on Cr)", "starting_structure": "a calculated one from the Open Quantum Materials Database"}, "ground_state": {"method": "r²SCAN+U", "program": "dft", "energy_above_hull_meV_per_atom": 32, "magnetic_order": "ferromagnetic", "kind_of_order_is_decided_in_this_method": false}, "notes_on_the_results": {"notes": ["They are fitted to E = −Σ J e·e over pairs of unit vectors, so a positive J favours parallel spins. There are 4 couplings, out to 11.3 Å, which take in those of longer bonds. Of the couplings, 1 is too small to tell from none, and taken as none. The fit misses the energies by 0.00 meV per spin, where those energies span 17 meV per spin.", "All of one atom's couplings add up to: Cr +23.9 meV.", "In the model this order is stable against every small turn, so no spiral, canting or other order lies lower.", "In one direction its order has next to no stiffness, since its layers or chains are hardly coupled or since couplings cancel, and a lone layer or chain of such spins never quite orders. So the Monte Carlo's figure is only an estimate: the temperature at which the order spreads across the finite sample that was simulated, or across one of its layers. Whether and where the real crystal orders would depend on its anisotropy and on quantum fluctuations, which are left out.", "The magnons are from linear spin-wave theory without anisotropy, and some spins twist almost freely, at least in one direction, so no stiffness is given for the long waves.", "The remaining notes are on the crystal's structure and ground state.", "The magnetic order is undecided, since the lowest states are too close to rank with confidence.", "The gap depends on the order: in r²SCAN+U and on the same k-points, another state, with opposed spins and no net moment, has a gap that is 0.06 eV wider."]}, "run_times": {"this_property": ["r²SCAN+U single point, 6 runs (16 atoms, spin-polarised): from 16 s (64 k-points) to 25 s (48 k-points) on 4 vCPUs (AMD EPYC), summing to 2.2 min.", "r²SCAN+U single point, 8 runs (32 atoms, spin-polarised): from 10 s (25 k-points) to 27 s (28 k-points) on 16 vCPUs (AMD EPYC), summing to 2.1 min.", "UppASD, classical Heisenberg Monte Carlo temperature scan with the model's ground state and spin waves (1 spin and 9 couplings per cell, supercells of some thousands of spins): 21 s on 16 vCPUs (AMD EPYC).", "Together these used 48 vCPU-minutes."]}}